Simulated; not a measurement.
{"property": "hyperfine couplings of a paramagnetic defect, as ESR and ENDOR would see them", "host": "wurtzite GaN", "formula": "GaN", "defect": "Mn on a site of Ga next to Sc on a site of Ga", "symbol": "Mn_Ga–Sc_Ga", "charge": -1, "spin_S": "5/2", "method": "Every coupling is calculated by DFT, and not measured, in the plane-wave PAW program VASP 6.6.1 (a patched build), with the tensors as in Szász, Hornos, Marsman and Gali (Phys. Rev. B 88, 075202). Each is under its method's name: the screened hybrid HSE06; DD-PBE0, an unscreened hybrid with a share of 1/ε∞ = 0.184 of exact exchange (with ε∞ from r²SCAN in our DFT code); the meta-GGA r²SCAN; or the GGA PBEsol. With less exact exchange a trapped carrier tends to spread further. The cell has 156 sites, on r²SCAN's lattice from our DFT code, with the Γ point alone, a cutoff of 405 eV and the PAW files Ga_d_GW, Mn_pv, N and Sc_sv. The starting structure and the spin came from an earlier search over sites, shapes and spins, in r²SCAN and HSE06 in our DFT code. HSE06 relaxed it at that spin, aiming at forces under 0.05 eV/Å. Each method was then made self-consistent at that one structure and spin, from HSE06's orbitals. To show the one k-point's error, which is probably smaller in the hybrids, PBEsol was also run on a 2×2×2 Monkhorst–Pack mesh. The contact term includes VASP's perturbative term for the core's polarisation at Mn, N and Sc, which VASP finds with a GGA's potential in every method. It leaves out the frozen core's polarisation at Ga. No zero-field splitting is given, since this method can't give one for spins on heavier atoms or on separate anions. The calculation is scalar-relativistic, with no spin–orbit coupling, and so has no g shift and no orbital term. It has no vibrations either. Nuclear spins, moments and abundances are from EasySpin's table, after Stone (IAEA INDC(NDS)-0658 and 0650).", "lab_check": "For transition-metal guests' own nuclei, the method missed its check against 28 measured couplings: HSE06's median error in a coupling's size was 39%, with 8 within 30%. DD-PBE0's was 39%, r²SCAN's 51% and PBEsol's 48%. Even the 16 d³ and d⁵ ions of V to Fe, which have little orbital moment, were all too small in size in HSE06, by 30 to 57%. The 5 d⁷ and d⁸ ions of Co, Ni and Cu, whose orbital term is left out, were all too large, by 15 to 216%. For nuclei other than transition-metal guests' own, the method passed its check against 73 measured couplings of 45 centres: HSE06's median error in a coupling's size was 7%, with 65 within 30%. DD-PBE0's was 7%, r²SCAN's 10% and PBEsol's 19%. HSE06's median error in 16 measured quadrupole couplings' sizes was 8%, and 58 of 71 centres had the point group of their source's model. Signs weren't checked, and many of the measured values were read from abstracts or from others' tables. Another 8 measured centres have no finished calculation.", "known_error": "In tests in HSE06 on a few centres, the largest coupling of the atom with the most spin changed by up to 7% in a cell twice as large (5 centres, in SiC, AlN, Si₃N₄ and HfO₂), by up to 3% with a higher cutoff and finer grids (9 centres), and by under 1% when relaxed further (10). In the first two of those tests, weaker couplings changed by up to 11% and 6%. All of those were at the Γ point. For five more centres in smaller cells of InGaZnO₄, In₂O₃ and ZnO, three of them at a mean-value point, the higher cutoff and finer grids changed none by over 4%. In narrower gaps the spin reaches further, and the errors are larger: for Se⁺ in Si, in PBEsol, 512 sites on a mesh changed the nearest Si's coupling by about 20%, and a weaker one by over a factor of two. Each PAW file was tested on a few small radicals or free ions, against all-electron X2C in PySCF in the same functional, with the coupling's operator by our own code. Each isotope below has VASP's error in a for the worst test with s-like spin, and for the worst with pure p or d spin, whose a comes from polarisation alone, where there was such a test. Those errors are percentages of the all-electron HSE06 value, and a positive one lies on the side away from zero. With p or d spin, much of r²SCAN's and PBEsol's difference from HSE06 in a is this error in the core's treatment, so b and the atoms' spins compare the functionals more fairly. The field gradients weren't tested in that way. Quadrupole couplings of B, Zn, Ga, Ge and In may be somewhat off. Searching 61 defects again, with three times the random moves, found a lower state at 7 of their 183 stable charges (4%).", "definitions": "Couplings are for H = S·A·I, with the state's whole spin S, and include the sign of the isotope's magnetic moment. The isotropic part a is the contact term. The axial part b is half of the dipolar principal value of largest size, so an axial tensor has a + 2b along its axis and a − b across it. At g = 2, 28.0 MHz splits a line by 1 mT. Vzz is the electric field gradient's principal value of largest size, and η is |Vxx − Vyy|/|Vzz|. In the methods other than HSE06, b and Vzz are from the principal values whose axes lie nearest to HSE06's. An atom's spin is the net spin, in electrons, of all the space that is nearer to it than to any other atom, so a vacancy's is shared among its neighbours. The parts by angular momentum are those within its PAW sphere, which misses much of a diffuse orbital and can take in some of a neighbour's. Places are in Å from the defect's middle. They and the axes are in the Cartesian frame of the primitive cell below. A small v is a vacancy.", "notes": ["Spin lies in the d shell of Mn. Except in high-spin d⁵ and octahedral d³, the missing orbital term can change its couplings by up to a factor of three, or even their sign."], "structure_in_HSE06": {"in_words": "One Mn lies on a 4-fold site of Ga, with 4 N at 2.06 to 2.08 Å. One Sc lies on a 4-fold site of Ga, with 4 N at 2.02 to 2.07 Å. Those two atoms are 3.20 Å apart.", "atoms_as_element_x_y_z_spin": ["Mn -0.79 0.46 1.31 4.55", "Sc 0.79 -0.46 -1.31 0.02", "N 0.91 -0.53 0.70 0.06", "N 2.50 0.52 -1.96 0.00", "N 0.80 -2.42 -1.96 0.00", "N -0.91 0.53 -1.96 0.01", "N -0.79 0.46 3.39 0.06", "N -0.79 2.42 0.63 0.06", "N -2.49 -0.52 0.63 0.06"]}, "spin_on_all_atoms_by_element": {"HSE06": {"Ga": 0.11, "Mn": 4.55, "N": 0.32, "Sc": 0.02}, "DD-PBE0": {"Ga": 0.12, "Mn": 4.51, "N": 0.35, "Sc": 0.02}, "r²SCAN": {"Ga": 0.13, "Mn": 4.46, "N": 0.39, "Sc": 0.03}, "PBEsol": {"Ga": 0.17, "Mn": 4.31, "N": 0.48, "Sc": 0.04}, "PBEsol on the mesh": {"Ga": 0.17, "Mn": 4.31, "N": 0.48, "Sc": 0.04}}, "isotopes": {"⁵⁵Mn": {"I": "5/2", "γ/2π_MHz/T": 10.529, "Q_barn": 0.33, "natural_abundance_percent": 100.0, "tests_on_radicals": {"with pure d spin": {"all_electron_a_in_HSE06_MHz": -291, "VASP's_error_percent": {"HSE06": -9, "r²SCAN": 13, "PBEsol": 0}}}}, "⁴⁵Sc": {"I": "7/2", "γ/2π_MHz/T": 10.359, "Q_barn": -0.22, "natural_abundance_percent": 100.0, "tests_on_radicals": {"with pure d spin": {"all_electron_a_in_HSE06_MHz": -230, "VASP's_error_percent": {"HSE06": 3, "r²SCAN": -24, "PBEsol": 4}}, "with s-like spin": {"all_electron_a_in_HSE06_MHz": 1569, "VASP's_error_percent": {"HSE06": -4, "r²SCAN": 1, "PBEsol": -4}}, "VASP's_error_in_b_in_HSE06_percent": 13}}, "⁶⁹Ga": {"I": "3/2", "γ/2π_MHz/T": 10.248, "Q_barn": 0.171, "natural_abundance_percent": 60.108, "tests_on_radicals": {"with s-like spin": {"all_electron_a_in_HSE06_MHz": 1783, "VASP's_error_percent": {"HSE06": -1, "r²SCAN": -3, "PBEsol": 0}}, "with pure p spin": {"all_electron_a_in_HSE06_MHz": -310, "VASP's_error_percent": {"HSE06": 22, "r²SCAN": 31, "PBEsol": 5}}, "VASP's_error_in_b_in_HSE06_percent": -2}}, "¹⁴N": {"I": "1", "γ/2π_MHz/T": 3.078, "Q_barn": 0.02044, "natural_abundance_percent": 99.632, "tests_on_radicals": {"with s-like spin": {"all_electron_a_in_HSE06_MHz": 127, "VASP's_error_percent": {"HSE06": 2, "r²SCAN": 13, "PBEsol": 5}}, "with pure p spin": {"all_electron_a_in_HSE06_MHz": 26.2, "VASP's_error_percent": {"HSE06": 6, "r²SCAN": 67, "PBEsol": 22}}, "VASP's_error_in_b_in_HSE06_percent": 3}}}, "about_the_shells": "No symmetry was imposed on the runs. The approximate point group has those of the crystal's operations that keep the nearby atoms within 0.07 Å (0.2 Å in a flexible network, if its bonds match), and the main spins and their couplings within 15%, in HSE06 or on a mesh if one was run. Spins and tensors are averaged over it, since the supercell and its k-point often have less symmetry than the defect. Where they split like nuclei by more than that, the group found is too low. A shell is the nuclei of one element that lie about as far from the defect's middle and whose principal values match within about 5% of the largest, by symmetry or by chance. Its values are their mean, and its place, neighbours and axis are those of one of them. Only the defect's own atoms, those with the most spin and the most strongly coupled are given, and none that lies nearly as close to the defect's image in the next cell. The values are for one frozen structure, whose spin can be gathered on fewer atoms than ESR finds. A real centre that hops or tunnels between like distortions shows their average, and one on another of the host's sites may differ.", "approximate_point_group": "Cs", "shells": [{"nucleus": "⁵⁵Mn", "count": 1, "role": "the defect's own and the one with the most spin in HSE06", "place_Å": "-0.79 0.46 1.31", "neighbours": "4 N at 2.06 to 2.08 Å", "spin_on_each_atom": {"HSE06": 4.552, "DD-PBE0": 4.508, "r²SCAN": 4.456, "PBEsol": 4.314, "PBEsol on the mesh": 4.314}, "spin_in_its_sphere_in_HSE06": {"s": 0.028, "p": 0.072, "d": 4.289}, "isotropic_a_MHz": {"HSE06": -107, "DD-PBE0": -103, "r²SCAN": -73.8, "PBEsol": -85.2, "PBEsol on the mesh": -85.2}, "core's_part_of_a_in_HSE06_MHz": -224, "axial_b_MHz": {"HSE06": -0.37, "DD-PBE0": -0.42, "r²SCAN": -0.51, "PBEsol": -0.64, "PBEsol on the mesh": -0.64}, "principal_values_in_HSE06_MHz": [-108, -107, -107], "axis_of_b_in_HSE06": "0.85 -0.49 -0.19", "quadrupole_coupling_eQVzz/h_MHz": {"HSE06": -2.21, "DD-PBE0": -2.15, "r²SCAN": -2.07, "PBEsol": -2.11, "PBEsol on the mesh": -2.0}, "η_in_HSE06": 0.79}, {"nucleus": "⁴⁵Sc", "count": 1, "role": "the defect's own", "place_Å": "0.79 -0.46 -1.31", "from_the_nearest_atom_with_the_most_spin_Å": 3.2, "neighbours": "4 N at 2.02 to 2.07 Å", "spin_on_each_atom": {"HSE06": 0.021, "DD-PBE0": 0.024, "r²SCAN": 0.029, "PBEsol": 0.038, "PBEsol on the mesh": 0.038}, "spin_in_its_sphere_in_HSE06": {"s": 0.001, "p": 0.001, "d": 0.02}, "isotropic_a_MHz": {"HSE06": 0.18, "DD-PBE0": 0.21, "r²SCAN": 0.27, "PBEsol": 0.43, "PBEsol on the mesh": 0.87}, "core's_part_of_a_in_HSE06_MHz": -0.58, "axial_b_MHz": {"HSE06": 0.47, "DD-PBE0": 0.47, "r²SCAN": 0.46, "PBEsol": 0.52, "PBEsol on the mesh": 0.52}, "principal_values_in_HSE06_MHz": [1.12, -0.72, 0.15], "quadrupole_coupling_eQVzz/h_MHz": {"HSE06": 8.06, "DD-PBE0": 8.05, "r²SCAN": 7.98, "PBEsol": 7.94, "PBEsol on the mesh": 7.96}, "η_in_HSE06": 0.27}, {"nucleus": "⁶⁹Ga", "count": 4, "place_Å": "-0.82 2.34 -1.28", "from_the_nearest_atom_with_the_most_spin_Å": 3.21, "neighbours": "4 N at 1.91 to 1.96 Å", "spin_on_each_atom": {"HSE06": 0.009, "DD-PBE0": 0.009, "r²SCAN": 0.01, "PBEsol": 0.013, "PBEsol on the mesh": 0.013}, "spin_in_its_sphere_in_HSE06": {"s": 0.002, "p": 0.003, "d": 0.003}, "isotropic_a_MHz": {"HSE06": 9.78, "DD-PBE0": 10.6, "r²SCAN": 11.9, "PBEsol": 13.5, "PBEsol on the mesh": 14.0}, "axial_b_MHz": {"HSE06": 0.6, "DD-PBE0": 0.61, "r²SCAN": 0.59, "PBEsol": 0.63, "PBEsol on the mesh": 0.63}, "principal_values_in_HSE06_MHz": [11.0, 9.51, 8.84], "axis_of_b_in_HSE06": "0.00 -0.28 0.96", "quadrupole_coupling_eQVzz/h_MHz": {"HSE06": -11.3, "DD-PBE0": -11.1, "r²SCAN": -10.7, "PBEsol": -10.2, "PBEsol on the mesh": -10.2}, "η_in_HSE06": 0.27}, {"nucleus": "⁶⁹Ga", "count": 2, "place_Å": "-2.38 3.22 1.30", "from_the_nearest_atom_with_the_most_spin_Å": 3.19, "neighbours": "4 N at 1.90 to 1.96 Å", "spin_on_each_atom": {"HSE06": 0.01, "DD-PBE0": 0.011, "r²SCAN": 0.011, "PBEsol": 0.015, "PBEsol on the mesh": 0.015}, "spin_in_its_sphere_in_HSE06": {"s": 0.002, "p": 0.003, "d": 0.003}, "isotropic_a_MHz": {"HSE06": 8.83, "DD-PBE0": 9.58, "r²SCAN": 10.9, "PBEsol": 12.7, "PBEsol on the mesh": 12.9}, "axial_b_MHz": {"HSE06": 0.57, "DD-PBE0": 0.57, "r²SCAN": 0.55, "PBEsol": 0.59, "PBEsol on the mesh": 0.58}, "principal_values_in_HSE06_MHz": [9.97, 8.69, 7.84], "axis_of_b_in_HSE06": "0.71 -0.68 -0.19", "quadrupole_coupling_eQVzz/h_MHz": {"HSE06": -13.0, "DD-PBE0": -12.8, "r²SCAN": -12.4, "PBEsol": -11.9, "PBEsol on the mesh": -11.9}, "η_in_HSE06": 0.21}, {"nucleus": "⁶⁹Ga", "count": 2, "place_Å": "0.79 3.22 1.30", "from_the_nearest_atom_with_the_most_spin_Å": 3.18, "neighbours": "4 N at 1.90 to 1.96 Å", "spin_on_each_atom": {"HSE06": 0.01, "DD-PBE0": 0.011, "r²SCAN": 0.011, "PBEsol": 0.015, "PBEsol on the mesh": 0.015}, "spin_in_its_sphere_in_HSE06": {"s": 0.002, "p": 0.003, "d": 0.003}, "isotropic_a_MHz": {"HSE06": 8.17, "DD-PBE0": 8.85, "r²SCAN": 9.93, "PBEsol": 11.5, "PBEsol on the mesh": 12.5}, "axial_b_MHz": {"HSE06": 0.55, "DD-PBE0": 0.56, "r²SCAN": 0.53, "PBEsol": 0.57, "PBEsol on the mesh": 0.57}, "principal_values_in_HSE06_MHz": [9.28, 8.05, 7.19], "axis_of_b_in_HSE06": "0.70 0.69 0.19", "quadrupole_coupling_eQVzz/h_MHz": {"HSE06": -13.1, "DD-PBE0": -12.9, "r²SCAN": -12.4, "PBEsol": -11.9, "PBEsol on the mesh": -11.9}, "η_in_HSE06": 0.25}, {"nucleus": "⁶⁹Ga", "count": 1, "place_Å": "0.79 -0.46 3.90", "from_the_nearest_atom_with_the_most_spin_Å": 3.17, "neighbours": "4 N at 1.91 to 1.97 Å", "spin_on_each_atom": {"HSE06": 0.007, "DD-PBE0": 0.008, "r²SCAN": 0.009, "PBEsol": 0.011, "PBEsol on the mesh": 0.011}, "spin_in_its_sphere_in_HSE06": {"s": 0.002, "p": 0.003, "d": 0.002}, "isotropic_a_MHz": {"HSE06": 7.56, "DD-PBE0": 8.22, "r²SCAN": 9.7, "PBEsol": 10.9, "PBEsol on the mesh": 10.6}, "axial_b_MHz": {"HSE06": 0.6, "DD-PBE0": 0.61, "r²SCAN": 0.6, "PBEsol": 0.65, "PBEsol on the mesh": 0.65}, "principal_values_in_HSE06_MHz": [8.75, 7.34, 6.57], "axis_of_b_in_HSE06": "0.75 -0.43 0.50", "quadrupole_coupling_eQVzz/h_MHz": {"HSE06": -12.9, "DD-PBE0": -12.7, "r²SCAN": -12.3, "PBEsol": -11.7, "PBEsol on the mesh": -11.7}, "η_in_HSE06": 0.37}, {"nucleus": "⁶⁹Ga", "count": 2, "place_Å": "-0.79 2.29 3.91", "from_the_nearest_atom_with_the_most_spin_Å": 3.18, "neighbours": "4 N at 1.90 to 1.97 Å", "spin_on_each_atom": {"HSE06": 0.008, "DD-PBE0": 0.008, "r²SCAN": 0.009, "PBEsol": 0.011, "PBEsol on the mesh": 0.011}, "spin_in_its_sphere_in_HSE06": {"s": 0.002, "p": 0.003, "d": 0.002}, "isotropic_a_MHz": {"HSE06": 7.44, "DD-PBE0": 8.04, "r²SCAN": 9.31, "PBEsol": 10.4, "PBEsol on the mesh": 10.9}, "axial_b_MHz": {"HSE06": 0.6, "DD-PBE0": 0.61, "r²SCAN": 0.6, "PBEsol": 0.65, "PBEsol on the mesh": 0.63}, "principal_values_in_HSE06_MHz": [8.63, 7.23, 6.45], "axis_of_b_in_HSE06": "0.00 0.85 0.52", "quadrupole_coupling_eQVzz/h_MHz": {"HSE06": -12.5, "DD-PBE0": -12.3, "r²SCAN": -11.9, "PBEsol": -11.4, "PBEsol on the mesh": -11.4}, "η_in_HSE06": 0.16}, {"nucleus": "¹⁴N", "count": 1, "place_Å": "-0.79 0.46 3.39", "from_the_nearest_atom_with_the_most_spin_Å": 2.07, "neighbours": "3 Ga at 1.90 to 1.91 Å and 1 Mn at 2.07 Å", "spin_on_each_atom": {"HSE06": 0.063, "DD-PBE0": 0.068, "r²SCAN": 0.074, "PBEsol": 0.089, "PBEsol on the mesh": 0.088}, "spin_in_its_sphere_in_HSE06": {"s": 0.002, "p": 0.014}, "isotropic_a_MHz": {"HSE06": 1.25, "DD-PBE0": 1.33, "r²SCAN": 2.33, "PBEsol": 1.42, "PBEsol on the mesh": 1.31}, "core's_part_of_a_in_HSE06_MHz": -0.25, "axial_b_MHz": {"HSE06": 0.31, "DD-PBE0": 0.33, "r²SCAN": 0.35, "PBEsol": 0.37, "PBEsol on the mesh": 0.37}, "principal_values_in_HSE06_MHz": [1.87, 0.95, 0.93], "axis_of_b_in_HSE06": "0.00 0.00 1.00", "quadrupole_coupling_eQVzz/h_MHz": {"HSE06": -1.52, "DD-PBE0": -1.49, "r²SCAN": -1.46, "PBEsol": -1.32, "PBEsol on the mesh": -1.33}, "η_in_HSE06": 0.01}], "agreement_between_methods": {"about": "Each is against HSE06. The overlap is 1 − Σ|s − s′|/Σ(|s| + |s′|) over all atoms, and is 1 where their spins are the same. The counts and the mean are over the shells above that have a principal value of 5 MHz or more in HSE06, and the mean is of the changes' sizes, in the principal value whose axis lies nearest to that of HSE06's largest.", "DD-PBE0": {"overlap_of_the_atoms'_spins": 0.99, "shells_with_the_same_sign_of_a": "6 of 6", "same_strongest_shell": true, "mean_change_in_the_largest_principal_value_percent": 7}, "r²SCAN": {"overlap_of_the_atoms'_spins": 0.98, "shells_with_the_same_sign_of_a": "6 of 6", "same_strongest_shell": true, "mean_change_in_the_largest_principal_value_percent": 23}, "PBEsol": {"overlap_of_the_atoms'_spins": 0.95, "shells_with_the_same_sign_of_a": "6 of 6", "same_strongest_shell": true, "mean_change_in_the_largest_principal_value_percent": 34}}, "host_crystal": {"space_group": "P6_3mc", "primitive_cell_Å": ["3.1839 0.0000 0.0000", "-1.5920 2.7574 0.0000", "0.0000 0.0000 5.1846"], "supercell_matrix": [[3, -1, 1], [-2, -3, 2], [1, -2, -2]], "nearest_image_Å": 12.6}, "run_times": ["a rough start in PBEsol or PBEsol+U, an HSE06 relaxation, and the couplings in HSE06 and then in the three other methods, and in PBEsol on a mesh, in VASP (156 atoms): 6,869 s on 32 vCPUs (AMD EPYC)."]}